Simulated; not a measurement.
{"step": "NH2* → NH* + H*", "face": "γ-TiAl(110)", "about": "Part of a network of reactions for the thermal atomic layer deposition of TiAl on itself. The slab was cut from the crystal at rev-vdW-DF2's lattice (a = 2.808, c = 4.064 Å), and is 8.4 Å thick, with its lowest 57% of atoms held and Al outermost. Its indices are those of the usual four-atom cell, whose a is √2 times that one. In rev-vdW-DF2 it had the lowest surface energy, by only 1 to 3%, of 8 endings of 5 low-index faces that aren't polar, each in its smallest cell, at chemical potentials midway between those of the film's equilibria with its two neighbouring solids. In rev-vdW-DF2's tests of this slab with Cl, CO and an adatom, a finer k-mesh than the energies' moved an energy of adsorption by up to 0.02 eV (1.3%), a wider cell (where the site was the same) by 0.02 eV (1.4%), and more held layers by 0.09 eV (6.0%), where the percentages are of those energies' mean size. The film is taken to be this form of the crystal, though it may grow in another, or be amorphous. The clean slab has no moment in rev-vdW-DF2, but r²SCAN+rVV10 has a magnetic state that is 5 meV an atom lower, which isn't used.", "method": "Plane-wave PAW DFT in our DFT code. rev-vdW-DF2 made the structures and vibrations, from starts that learned potentials proposed, and r²SCAN+rVV10, optB88-vdW and RPBE are single points on those structures. optB88-vdW is close kin to rev-vdW-DF2, so their agreement shows little, and RPBE has no dispersion, so it binds large fragments too weakly. A star marks what is adsorbed. Each fragment is alone in its cell on a clean face, where a film that grows is crowded and rough. Energies are electronic, with no zero-point energy unless they say so. The slab is Al48Ti36, with its lowest 48 atoms held, in a cell of 1.37 nm² by 22.5 Å, with a dipole correction. Its k-mesh is 2×2 shifted for structures and 3×3 for energies, which are extrapolated from a Gaussian smearing of 0.2 eV. Each energy had a search for lower electronic states. rev-vdW-DF2's also tested for a magnet, and the other methods have spin only where it found one. Wavenumbers are with the slab held still, so by the reduced mass the stretch of a bond to one of its atoms is too low, by up to about half where that atom is much the lighter. Reactants and products are each at their lowest found, and apart, from runs that aren't among those timed here. Atoms count as bonded within 1.22 times the sum of their covalent radii plus 0.1 Å, and hollows of different stacking aren't told apart.", "search": "The learned potential PET-MAD began 18 scans and 40 guesses with the bonds half made, and refined the lowest, which it also tried at 24 other places. Another learned potential climbed from 32 copies of the lowest tops. DFT tried 2 of the lowest paths, and a lower one may exist. Moves between sites and conformers are taken to be faster than the step. One calculator jumped between all these structures, which is the likely cause of any warning on its trajectory's energy.", "known_errors": ["Against 15 barriers of small molecules on Ru, Rh, Ir and NiAl, derived from measurements (three are those of functionals that match molecular beams, one of them RPBE), the mean absolute error was 0.41 eV (46% of the mean size) in rev-vdW-DF2, 0.50 (55%) in r²SCAN+rVV10, 0.35 (39%) in optB88-vdW and 0.16 (18%) in RPBE. On average rev-vdW-DF2 put the 7 from the gas 0.56 eV (77%) too low, the 5 splittings on the surface 0.29 eV (31%) too low and the 3 recombinations 0.28 eV (22%) too high. In rev-vdW-DF2, 29 differences between them of over 0.2 eV (0.87 on average) were 58% off, and 86% had the right sign. So rev-vdW-DF2 missed our pass mark (0.2 eV and 25%, with differences under 50% off and 85% right in sign). RPBE met it. Trends between faces are barely tested. No measured case had a halogen, a precursor or a large ligand, or was on Mo or a silicide.", "A random 162 steps were searched again on PET-MAD alone, about three times as hard and from another seed. In rev-vdW-DF2 its top was over 0.1 eV lower (about 14% of a typical barrier) in 24, and that much higher in 11. Only 10 of the lower ones were converged saddles that lead to the products, and those were at most 0.5 eV lower.", "As a test of the program alone, VASP made r²SCAN+rVV10 single points on the same structures for 1099 steps of smaller fragments without spin. Its barriers differed from our DFT code's by a mean 0.004 eV (0.6% of their mean size), and by at most 0.03."], "outcome": "The top is a saddle that was converged on DFT's forces, with a negative curvature along its mode. DFT relaxations from its two sides gave the structures before and after it. Those could stop at 0.05 eV/Å, so either may be a shelf and no true minimum.", "top_above_the_reactants_eV": {"rev-vdW-DF2": 0.92, "r²SCAN+rVV10": 0.99, "optB88-vdW": 0.94, "RPBE": 1.12, "range": "0.20 eV, 20% of their mean size (0.07 eV without RPBE)"}, "reaction_energy_eV": {"rev-vdW-DF2": -0.64, "r²SCAN+rVV10": -0.66, "optB88-vdW": -0.65, "RPBE": -0.31, "range": "0.35 eV, 62% of their mean size (0.02 eV without RPBE)", "signs": "agree"}, "rates": {"about": "By transition-state theory, at kT/h over the highest in free energy of the top and the two sides, with no tunnelling, diffusion or count of equivalent paths. Where two fragments meet, a constant is per site, and is to be multiplied by both coverages. The adsorbate's atoms vibrate harmonically on a rigid slab, with imaginary modes and those under 50 cm⁻¹ raised to that, which understates the entropy of what is loosely bound.", "°C": [200, 300, 400], "forward": {"rev-vdW-DF2_zero_point_change_to_the_top_eV": -0.19, "rev-vdW-DF2_prefactor_over_the_top_at_300_°C_per_s": "6.2e+12", "log10_rate_constant_per_s": {"rev-vdW-DF2": [5.0, 6.4, 7.4], "r²SCAN+rVV10": [4.2, 5.8, 6.9], "optB88-vdW": [4.7, 6.2, 7.2], "RPBE": [2.9, 4.7, 5.9], "range": [2.1, 1.7, 1.5], "range_without_RPBE": [0.8, 0.6, 0.5]}}, "backward": {"rev-vdW-DF2_zero_point_change_to_the_top_eV": -0.04, "rev-vdW-DF2_prefactor_over_the_top_at_300_°C_per_s": "1.0e+13", "log10_rate_constant_per_s": {"rev-vdW-DF2": [-3.3, -0.4, 1.6], "r²SCAN+rVV10": [-4.3, -1.2, 1.0], "optB88-vdW": [-3.6, -0.7, 1.4], "RPBE": [-1.9, 0.8, 2.6], "range": [2.4, 2.0, 1.6], "range_without_RPBE": [1.0, 0.8, 0.6]}}}, "in_rev-vdW-DF2": {"apart": {"NH2*": "N to 2 Al", "H*": "H to 1 Al and 2 Ti", "NH*": "N to 2 Al and 2 Ti"}, "along_the_path": {"before": {"eV_against_the_top_on_the_structures_mesh": -0.93, "parting_N1–H2_Å": 1.03, "bonded": "N to 2 Al"}, "top": {"eV_against_the_top_on_the_structures_mesh": 0.0, "parting_N1–H2_Å": 1.35, "bonded": "N to 2 Al and 1 Ti; H to 1 Ti"}, "after": {"eV_against_the_top_on_the_structures_mesh": -1.43, "parting_N1–H2_Å": 2.5, "bonded": "N to 2 Al and 1 Ti; H to 1 Al and 2 Ti"}}, "at_the_top": {"bonds_to_the_slab_Å": {"N1–Al(s)": [1.9, 1.96], "N1–Ti(s)": [2.43], "H2–Ti(s)": [1.92]}, "own_bonds_Å": {"N1–H2": 1.35, "N1–H3": 1.03}, "bader_charge_e": -1.46, "bader_charges_e": {"N1": -1.74, "H2": -0.09, "H3": 0.37}, "work_function_eV": {"clean": 4.29, "with_it": 4.03}, "d_band_centre_of_the_bonded_atoms_when_clean_eV": 1.13, "largest_move_of_a_slab_atom_Å": 0.31, "wavenumbers_cm-1": "1278i 252 399 495 499 745 876 1461 3375", "structure_Å": "N1 0.00 0.00 0.81; H2 1.15 0.63 0.49; H3 0.24 -0.11 1.80; Ti(s) 1.27 -0.18 -1.25; Al(s) -0.81 -1.60 0.01; Al(s) -1.11 1.36 0.08"}}, "run_times": ["a search for a fragment's poses with the learned potential PET-MAD (87 atoms): 102 s on 16 vCPUs (AMD EPYC).", "a search for a step's saddles with the learned potential PET-MAD (87 atoms): 967 s on 16 vCPUs (Intel Xeon).", "rev-vdW-DF2 search for a saddle and its ends in our DFT code, with the learned potential PET-MAD choosing the steps (87 atoms): 578 s on 16 vCPUs (AMD EPYC).", "rev-vdW-DF2 relaxation of a slab in our DFT code (84 atoms): 24 s on 16 vCPUs (AMD EPYC).", "rev-vdW-DF2 single point on a slab in our DFT code, with a search for lower electronic states, 3 runs (84 to 87 atoms): 16 to 269 s each on 16 vCPUs (AMD EPYC).", "r²SCAN+rVV10 single point on a slab in our DFT code, with a search for lower electronic states, 2 runs (84 to 87 atoms): 79 to 80 s each on 16 vCPUs (AMD EPYC).", "optB88-vdW single point on a slab in our DFT code, with a search for lower electronic states, 2 runs (84 to 87 atoms): 35 to 46 s each on 16 vCPUs (AMD EPYC).", "RPBE single point on a slab in our DFT code, with a search for lower electronic states, 2 runs (84 to 87 atoms): 23 to 28 s each on 16 vCPUs (AMD EPYC).", "searches for saddles and their ends with a learned potential, and not DFT (87 atoms): 15 s on one shared H100.", "rev-vdW-DF2 force constants of an adsorbate by finite differences in our DFT code (87 atoms): 248 s on 16 vCPUs (AMD EPYC)."]}